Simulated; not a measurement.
{"formula": "Y4Ni2AlGe4", "space_group": "C2/m", "property": "orbital make-up of the electronic states", "method": {"name": "r²SCAN, with Löwdin's projections of the states", "program": "our DFT code", "known_error": "In our tests on 61 crystals, our DFT code and VASP agreed within 0.05 eV on a centre and 1 point on a share nine times in ten, but another choice of orbitals often changes a share by 10 to 60% of itself, and typically moves a centre by 0.1 eV, or by 0.3 for an early metal's d and 0.7 for a metal's p."}, "notes": ["Our DFT code projects the states on free atoms' orbitals, made orthogonal by Löwdin's method, and our own script averages over energy, so counts and shares are approximate.", "A shell's centre is the mean energy of the middle 80% of its filled states, over all its element's atoms, and its marks are the means around their 10% and 90% points. Its count includes its share of the bonds, so a formally empty shell has one too.", "Energies are from the Fermi level, and states are counted down to −12 eV, or −17 for Y 4d, Al 3p, Ge 4s and Ge 4p. A shell may have gaps between its marks, so its centre is a mean and needn't be a level. Weight in a distant band can pull a mark far out, and the centre too.", "Densities of states are of both spins, and are converged to about 5%, except beside narrow peaks and in dips. Those at the Fermi level are averaged over about 0.1 eV, so beside a steep edge they take in its tail.", "The rest of the states lies in shells that aren't named, such as most elements' outer s, or in no orbital, as between the atoms. Most metals' empty p shells aren't projected on, so their neighbours' counts and shares take in part of that weight.", "The d shell of Y is wide enough to take in part of the neighbours' states, so its weight in the filled states and at the Fermi level can be too high."], "structure": {"cell": {"a": 15.248, "b": 4.237, "c": 6.931, "beta": 108.41}, "sites": [["Y", "4i", 0.3467, 0, 0.0601], ["Y", "4i", 0.4079, 0, 0.6091], ["Ni", "4i", 0.2157, 0, 0.6506], ["Al", "2a", 0, 0, 0], ["Ge", "4i", 0.0627, 0, 0.6691], ["Ge", "4i", 0.2032, 0, 0.2739]], "relaxed_in": "r²SCAN", "starting_structure": "a calculated one from the Open Quantum Materials Database"}, "values": {"filled_shells": {"Y 4d": {"electrons_per_atom": 2.2, "centre_eV": -2.47, "lower_mark_eV": -7.4, "upper_mark_eV": -0.4}, "Ni 3d": {"electrons_per_atom": 8.9, "centre_eV": -1.9, "lower_mark_eV": -3.1, "upper_mark_eV": -0.8}, "Al 3p": {"electrons_per_atom": 2.1, "centre_eV": -2.84, "lower_mark_eV": -7.9, "upper_mark_eV": -0.8}, "Ge 4s": {"electrons_per_atom": 1.3, "centre_eV": -8.95, "lower_mark_eV": -10.5, "upper_mark_eV": -5.4}, "Ge 4p": {"electrons_per_atom": 3.1, "centre_eV": -2.91, "lower_mark_eV": -5.3, "upper_mark_eV": -0.8}}, "states_at_the_fermi_level_per_eV_per_atom": 0.32, "mean_states_per_eV_per_atom_in_ranges_from_the_fermi_level": {"−1.5 to 0 eV": 0.73, "−0.3 to 0 eV": 0.47, "0 to 0.3 eV": 0.27, "0 to 1.5 eV": 0.41}, "shares_at_the_fermi_level_percent": {"Y 4d": 42, "Ni 3d": 26, "Ge 4p": 21, "Al 3p": 5, "Ge 4s": 1, "the rest": 5}, "states_at_the_fermi_level_per_eV_per_atom_of_its_element": {"Y 4d": 0.37, "Ni 3d": 0.45, "Al 3p": 0.17, "Ge 4s": 0.013, "Ge 4p": 0.19}}, "ground_state": {"method": "r²SCAN", "program": "our DFT code", "energy_above_hull_meV_per_atom": 45, "magnetic_order": "none"}, "notes_on_the_results": {"notes": ["Within 1.5 eV of the Fermi level the density of states, per eV and atom and averaged over about 0.1 eV, is highest (1.16) at −1.30 eV. Within 1.5 eV of the Fermi level it is lowest (0.21) at +0.35 eV."]}, "run_times": {"this_property": ["Our DFT code, r²SCAN single point with density of states (11 atoms, 486 k-points, 2,560-point k-mesh for the density of states): 74 s on 16 vCPUs (AMD EPYC)."]}}